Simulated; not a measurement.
{"formula": "TiV7O12", "space_group": "P1", "property": "altermagnetism and spin splitting", "method": {"name": "r²SCAN+U (U = 1.4 eV on Ti and 1 eV on V)", "program": "dft", "known_error": "Its classing of a given order agreed with a second analysis for all 137 antiferromagnets in our tests, so it is as sure as the calculated order and structure."}, "notes": ["The remaining notes are on the crystal's structure and ground state.", "In our tests on oxides, the gap in r²SCAN with a U missed measured ones by 0.5 eV on average, and was about as often too wide as too narrow.", "r²SCAN+U can choose the wrong magnetic order, or give one to a crystal that really has none."], "caution": "The crystal's structure or ground state is in some doubt; see the notes after the results.", "values": {"is_altermagnet": false, "largest_spin_moment_within_a_sphere_μB": 1.77}, "structure": {"cell": {"a": 5.021, "b": 5.482, "c": 7.461, "alpha": 96.56, "beta": 90, "gamma": 89.73}, "sites": [["Ti", "1a", -0.0074, 0.0037, -0.0022], ["V", "1a", -0.0054, 0.4114, 0.2979], ["V", "1a", 0.4973, 0.5171, 0.4896], ["V", "1a", 0.4956, 0.9069, 0.7904], ["V", "1a", 0.4953, 0.5067, 0.9921], ["V", "1a", 0.501, 0.9005, 0.3005], ["V", "1a", 0.9962, 0.0157, 0.4921], ["V", "1a", 0.9969, 0.4061, 0.7929], ["O", "1a", 0.1491, 0.3611, 0.5505], ["O", "1a", 0.1451, 0.0566, 0.2317], ["O", "1a", 0.1806, 0.7122, 0.8986], ["O", "1a", 0.3058, 0.2001, 0.8969], ["O", "1a", 0.3403, 0.8668, 0.5503], ["O", "1a", 0.3396, 0.5507, 0.2338], ["O", "1a", 0.6445, 0.5582, 0.7438], ["O", "1a", 0.6611, 0.8626, 0.043], ["O", "1a", 0.6918, 0.2111, 0.3935], ["O", "1a", 0.8144, 0.7117, 0.3956], ["O", "1a", 0.8499, 0.0586, 0.7451], ["O", "1a", 0.843, 0.3559, 0.0405]], "relaxed_in": "r²SCAN+U (U = 1.4 eV on Ti and 1 eV on V)", "starting_structure": "a guess, made by putting other elements into another crystal's structure, and relaxing or resizing it with learned potentials"}, "ground_state": {"method": "r²SCAN+U", "program": "dft", "energy_above_hull_meV_per_atom": 2, "magnetic_order": "antiferromagnetic"}, "notes_on_the_results": {"notes": ["In the calculated order, spins are parallel out to 2.90 Å, and opposed in all of the V1–V2 pairs at 2.93 Å and in half of the V4–V7 pairs at 2.94 Å. An element's sites are numbered as they come in the structure. The real crystal's pattern can be another.", "It isn't an altermagnet, since a translation takes one spin's atoms to the other's, which makes the two spins' bands the same at every k-point. None of the orders that were searched is one.", "The remaining notes are on the crystal's structure and ground state.", "Against the structure on which the magnetic orders were first compared, the lowest one's relaxation strains the crystal by up to 1.1% and shifts atoms by up to 0.08 Å."]}}